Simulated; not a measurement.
{"formula": "Cu3VTe2S2", "space_group": "Cmm2", "property": "phonon spectrum", "method": {"name": "harmonic phonons by finite displacements in r²SCAN", "program": "The DFT code for the forces and phonopy 4.13 for the interpolation, with our own scripts for the force constants and sums", "known_error": "In our tests of r²SCAN on insulators without moments, the highest optical frequency at Γ, without any longitudinal shift, was typically 1.3% from the measured one (91 crystals) and the entropy at 298 K 1.2% (62), with nine in ten within about 6 and 4%, but one soft polar mode was 30% too low."}, "notes": ["The force constants are from frozen waves at 6 distinct wavevectors, on a superlattice that is at least 11 Å across.", "The LO–TO splitting is from Born charges and ε∞ found by perturbation theory with r²SCAN.", "The optical frequencies at Γ are without the shift of the longitudinal modes.", "The sums over the modes are given whether or not the crystal survives to each temperature, and leave out anharmonicity and thermal expansion.", "An instability between the calculated wavevectors could be missed, as could a weak one to a uniform strain.", "The Debye temperature is that of a Debye spectrum with the same mean frequency, and can lie far from the usual one, which rests on the sound waves.", "The dispersion's lines are in the reciprocal axes of the conventional cell, and run from Γ up to the wave that doubles the primitive cell. A point with * is interpolated, which is least sure for the lowest branches, and can make a real mode imaginary. At ζ = 0 the longitudinal modes have their shift for that direction.", "Wavevectors q are in the reciprocal axes of the conventional cell.", "The values leave out spin–orbit coupling.", "The remaining notes are on the crystal's structure and ground state.", "r²SCAN puts Cu's and Ag's filled d levels too high, so such a compound's gap is typically 0.6 to 1.1 eV too narrow, and can close."], "values": {"has_imaginary_modes": false, "highest_frequency_cm-1": 443, "optical_frequencies_at_gamma_cm-1": [71, 76, 85, 128, 134, 153, 156, 157, 158, 167, 173, 174, 181, 253, 271, 276, 284, 300, 328, 418, 433], "highest_longitudinal_frequency_at_gamma_cm-1": 439, "frequencies_at_zone_boundary_cm-1": {"q = (0, 0, 1/2)": [38, 42, 61, 77, 82, 85, 119, 126, 150, 154, 156, 162, 169, 173, 181, 182, 247, 271, 279, 285, 302, 326, 421, 432], "q = (1/2, 1/2, 0)": [39, 50, 70, 72, 80, 88, 125, 133, 143, 153, 154, 162, 163, 175, 175, 183, 254, 270, 278, 284, 297, 328, 417, 434], "q = (1, 0, 0)": [41, 61, 67, 78, 80, 95, 111, 132, 144, 152, 158, 161, 166, 178, 179, 182, 259, 273, 276, 281, 295, 330, 423, 437], "q = (1, 0, 1/2)": [42, 46, 51, 81, 90, 104, 105, 108, 155, 160, 162, 164, 167, 180, 183, 185, 256, 272, 281, 282, 297, 332, 426, 443], "q = (1/2, 1/2, 1/2)": [44, 67, 70, 79, 83, 91, 102, 138, 143, 153, 157, 163, 167, 176, 182, 184, 249, 270, 281, 284, 299, 329, 420, 436]}, "dispersion_cm-1": {"(ζ, 0, 0)": {"ζ = 0": [0, 0, 0, 72, 76, 85, 129, 134, 153, 156, 157, 158, 167, 173, 174, 181, 253, 271, 277, 284, 300, 328, 418, 433], "ζ = 1/4*": [19, 22, 43, 75, 76, 84, 129, 134, 151, 153, 157, 158, 167, 173, 174, 182, 251, 271, 278, 284, 299, 328, 418, 433], "ζ = 1/2*": [39, 41, 69, 77, 80, 81, 125, 139, 139, 153, 156, 159, 166, 174, 174, 182, 252, 271, 279, 283, 297, 328, 419, 434], "ζ = 3/4*": [46, 57, 68, 78, 83, 85, 122, 129, 143, 153, 157, 160, 166, 176, 177, 182, 256, 272, 277, 282, 296, 329, 421, 436], "ζ = 1": [41, 61, 67, 78, 80, 95, 111, 132, 144, 152, 158, 161, 166, 178, 179, 182, 259, 273, 276, 281, 295, 330, 423, 437]}, "(0, ζ, 0)": {"ζ = 0": [0, 0, 0, 71, 76, 85, 128, 134, 153, 156, 157, 158, 167, 173, 177, 181, 253, 271, 276, 284, 300, 327, 418, 439], "ζ = 1/4*": [22, 23, 37, 71, 74, 86, 126, 134, 151, 155, 159, 160, 165, 174, 178, 181, 254, 272, 276, 284, 300, 328, 418, 438], "ζ = 1/2*": [41, 42, 66, 67, 73, 87, 121, 134, 150, 151, 158, 163, 163, 176, 179, 181, 258, 272, 276, 283, 298, 329, 420, 437], "ζ = 3/4*": [46, 58, 60, 77, 83, 88, 115, 133, 146, 151, 158, 161, 165, 177, 179, 182, 259, 273, 276, 281, 296, 330, 422, 437], "ζ = 1": [41, 61, 67, 78, 80, 95, 111, 132, 144, 152, 158, 161, 166, 178, 179, 182, 259, 273, 276, 281, 295, 330, 423, 437]}, "(0, 0, ζ)": {"ζ = 0": [0, 0, 0, 71, 76, 85, 128, 136, 153, 156, 157, 159, 167, 173, 174, 181, 253, 271, 276, 284, 300, 327, 423, 433], "ζ = 1/8*": [14, 14, 27, 70, 77, 85, 127, 134, 152, 156, 157, 159, 167, 174, 174, 181, 252, 271, 276, 284, 300, 327, 423, 433], "ζ = 1/4*": [27, 27, 51, 68, 79, 85, 127, 129, 152, 155, 157, 161, 168, 174, 177, 182, 250, 271, 278, 284, 301, 327, 422, 432], "ζ = 3/8*": [35, 37, 64, 70, 81, 85, 122, 126, 151, 154, 156, 162, 168, 174, 180, 182, 248, 271, 279, 285, 302, 327, 421, 432], "ζ = 1/2": [38, 42, 61, 77, 82, 85, 119, 126, 150, 154, 156, 162, 169, 173, 181, 182, 247, 271, 279, 285, 302, 326, 421, 432]}}, "density_of_states": {"bin_width_cm-1": 25, "percent_of_modes": [0, 5, 10, 9, 5, 6, 20, 11, 0, 1, 7, 12, 1, 4, 0, 0, 4, 4]}, "mean_frequency_cm-1": 189, "mean_frequency_by_element_cm-1": {"Cu": 141, "V": 291, "Te": 122, "S": 278}, "debye_temperature_of_the_mean_frequency_K": 363, "widest_gap_cm-1": 85, "branch_groups": [{"branches": 16, "range_cm-1": [0, 185], "kinetic_energy_percent": {"Cu": 52, "Te": 35}}, {"branches": 1, "range_cm-1": [246, 259], "kinetic_energy_percent": {"S": 38, "V": 33, "Te": 21}}, {"branches": 3, "range_cm-1": [270, 285], "kinetic_energy_percent": {"S": 78, "Cu": 15}}, {"branches": 1, "range_cm-1": [295, 302], "kinetic_energy_percent": {"S": 84}}, {"branches": 1, "range_cm-1": [326, 332], "kinetic_energy_percent": {"V": 71, "S": 17}}, {"branches": 2, "range_cm-1": [417, 443], "kinetic_energy_percent": {"S": 56, "V": 43}}], "zero_point_energy_meV_per_atom": 35.2, "vibrational_free_energy_meV_per_atom": {"50 K": 34, "100 K": 30, "200 K": 12, "298 K": -18, "600 K": -149, "1000 K": -383}, "vibrational_entropy_J_per_K_mol_atoms": {"50 K": 4.1, "100 K": 11.6, "200 K": 24.1, "298 K": 32.9, "600 K": 49.5, "1000 K": 62.1}, "isochoric_heat_capacity_J_per_K_mol_atoms": {"50 K": 7.2, "100 K": 14.6, "200 K": 20.9, "298 K": 22.9, "600 K": 24.4, "1000 K": 24.7}, "isochoric_specific_heat_at_298_K_J_per_g_K": 0.326, "mean_on_site_force_constant_N_per_m": {"Cu": 88, "V": 294, "Te": 141, "S": 164}, "rms_displacement_along_one_axis_at_298_K_Å": {"Cu": 0.114, "V": 0.083, "Te": 0.099, "S": 0.099}, "rms_displacement_along_one_axis_at_0_K_Å": {"Cu": 0.049, "V": 0.04, "Te": 0.038, "S": 0.05}, "rms_displacement_by_axis_at_298_K_Å": {"Cu": {"a": 0.11, "b": 0.116, "c": 0.116}, "V": {"a": 0.079, "b": 0.084, "c": 0.085}, "Te": {"a": 0.089, "b": 0.106, "c": 0.102}, "S": {"a": 0.1, "b": 0.095, "c": 0.101}}}, "structure": {"cell": {"a": 7.799, "b": 8.202, "c": 5.62}, "sites": [["Cu", "2a", 0, 0, 0], ["Cu", "4c", 0.25, 0.25, 0.4624], ["V", "2a", 0, 0, 0.4808], ["Te", "4d", 0.2679, 0, 0.7401], ["S", "4e", 0, 0.2193, 0.2539]], "relaxed_in": "r²SCAN", "starting_structure": "a calculated one, made by putting other elements into a structure from the Materials Project or the Crystallography Open Database and relaxing it with the learned potential PET-OMat"}, "ground_state": {"method": "r²SCAN", "program": "dft", "energy_above_hull_meV_per_atom": 5, "magnetic_order": "none"}, "notes_on_the_results": {"notes": ["The zone's boundary is listed only where a wave doubles the cell. The softest mode there has 56% of its kinetic energy on Te and 31% on Cu, and moves the atoms mostly along b."]}, "run_times": {"this_property": ["r²SCAN single point (8 atoms, 288 k-points): 31 s on 4 vCPUs (Intel Xeon).", "r²SCAN single point, 63 runs: from 15 s (8 atoms, 288 k-points) to 40 s (16 atoms, 144 k-points) on 16 vCPUs, summing to 29 min.", "r²SCAN DFPT permittivity and Born charges with their ground state (8 atoms, 128 k-points, further k-points of its own for the field's response): 44 s on 16 vCPUs (AMD EPYC).", "phonopy, phonon spectrum and thermal properties from given force constants (8 atoms): 2 s on 4 vCPUs (AMD EPYC).", "phonopy, phonon density of states from given force constants (8 atoms): 1 s on 4 vCPUs (AMD EPYC).", "phonopy, phonon dispersion from given force constants (8 atoms): 1 s on 4 vCPUs (AMD EPYC).", "Together these used 8.1 vCPU-hours."]}}